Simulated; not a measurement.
{"material": "amorphous Ta₀.₆Al₀.₄O₂.₁ on SiGe", "family": "amorphous insulators on silicon, germanium and other cubic channels", "design": {"channel": "SiGe", "host": "Ta", "guest": "Al", "share": 0.4, "nitrogen": 0}, "what": "one periodic stack of amorphous Ta₀.₆Al₀.₄O₂.₁ and SiGe(001), with two interfaces", "formula": "Al16Ta24Ge44O100Si44", "method": "A stack is periodic, with two abrupt interfaces on SiGe(001), and has no native oxide, interlayer, hydrogen or fixed charge. The insulator has just enough extra anions to take the electrons of the faces' cut bonds. The channel is an unstrained, ordered cell of eight atoms, and not a random alloy. The insulator was melted and quenched between the faces by the learned potential PET-MAD, with every mass set to 25 u, under restraints that keep the channel whole, its back bonds free of anions, the anions apart and the film unpolarised. Then r²SCAN relaxed it for up to about eight steps at one k-point, with the channel's inner planes held, and lined up the two sides by the potentials at their atoms. The insulator's edges are medians over 6 cells of the glass alone, which PET-MAD quenched and r²SCAN relaxed. They are from PBE0 with 1/ε∞ of exact exchange, in one snapshot of PET-MAD's zero-point and 300 K vibrations. The channel's edges are HSE06's at r²SCAN's lattice, with the valence edge raised as spin–orbit coupling raises r²SCAN's. The code is our DFT code, but for the channel's lattice and spin–orbit shift and the glass's ε∞, which are VASP's.", "check_against_measurements": {"summary": "This method failed its check, against internal photoemission from one group on 12 channels and photoemission from seven groups on silicon. Between channels, a change in the insulator's conduction edge over the channel's valence edge was 0.68 eV off (root mean square), where 0.5 was allowed and predicting no change gives 0.70. A change of insulator was 0.69 eV off for electrons, against 0.64, and 0.87 for holes, against 0.92. Without silica, both were about twice as far off as predicting no change. Against internal photoemission, the conduction edges of insulators other than silica lay 0.5 eV too low on silicon, on average, and 0.5 eV too high on germanium. Barriers for holes were 0.7 eV too high on average, and Al₂O₃'s and HfO₂'s on silicon 0.9 to 2.3 eV too high. Nine of the alloy channels weren't compared, SiGe among them. The channel's gap, which the barrier for electrons subtracts, is unchecked, as are the density, the permittivity and the bonds.", "properties": {}}, "caveats": ["The potential feels no long-range field, and it sets where the ions near the interface end up, and so the interface's dipole. Melting eight pairs again in r²SCAN moved their mean barriers by up to 0.7 eV, and the standard errors leave that out.", "A stack has a gap if r²SCAN gives it over 0.3 eV at its one k-point. The others are averaged in, and the mean is unsound if they are the majority.", "By our own rule, a cell is partly crystallised if its cations' strongest Bragg peak is over half a perfect crystal's. Glassy ones have 0.15 to 0.4 of it, and some lie between.", "The hybrid's gaps of these glasses can miss those of real films by about 2 eV either way. Silica's is 9.9 eV against a measured 8.9 (Afanas'ev and Stesmans, 2000)."], "this_stack": {"electron_barrier_ev": 0.859, "hole_barrier_ev": 4.627, "r2scan_gap_at_one_k_point_ev": 0.553}, "mean_of_all_stacks": {"electron_barrier_ev": 1.438, "hole_barrier_ev": 4.049, "percent_with_a_gap": 100.0}, "partly_crystallised": false, "strongest_bragg_peak_of_the_cations": 0.186, "mean_atom_of_the_channel_faces": {"bonds_to_insulator_anions": 2.125, "bonds_to_insulator_cations": 0.0, "bonds_along_the_face": 0.0, "share_with_under_four_bonds": 0.0}, "largest_force_left_ev_angstrom": 0.097, "quench_ps": 13.8, "structure_from_learned_potential": {"lattice_angstrom": [[11.106, 0.0, 0.0], [0.0, 11.106, 0.0], [0.0, 0.0, 32.967]], "sites_fractional": [["Si", 0.0183, 0.9981, 0.4258], ["Ge", 0.2317, 0.2109, 0.4259], ["Si", 0.0196, 0.5151, 0.4145], ["Ge", 0.2243, 0.7229, 0.4185], ["Si", 0.5204, 0.012, 0.4166], ["Ge", 0.7245, 0.2207, 0.4155], ["Si", 0.5206, 0.522, 0.4269], ["Ge", 0.7321, 0.7364, 0.4174], ["Si", 0.1262, 0.3636, 0.381], ["Ge", 0.3765, 0.1199, 0.3785], ["Si", 0.1175, 0.8717, 0.3785], ["Ge", 0.3799, 0.6166, 0.381], ["Si", 0.6107, 0.3755, 0.3809], ["Ge", 0.8853, 0.1121, 0.3808], ["Si", 0.6197, 0.8739, 0.3753], ["Ge", 0.88, 0.6264, 0.3762], ["Si", 0.0013, 0.2459, 0.3381], ["Ge", 0.2453, 0.997, 0.3372], ["Si", 0.0013, 0.7512, 0.3354], ["Ge", 0.2485, 0.4942, 0.3384], ["Si", 0.4978, 0.2498, 0.3372], ["Ge", 0.7501, 0.9994, 0.3366], ["Si", 0.4977, 0.7448, 0.3369], ["Ge", 0.7435, 0.4971, 0.338], ["Si", 0.1223, 0.125, 0.2948], ["Ge", 0.3778, 0.375, 0.2948], ["Si", 0.1223, 0.625, 0.2948], ["Ge", 0.3778, 0.875, 0.2948], ["Si", 0.6223, 0.125, 0.2948], ["Ge", 0.8778, 0.375, 0.2948], ["Si", 0.6223, 0.625, 0.2948], ["Ge", 0.8778, 0.875, 0.2948], ["Si", 0.0027, 0.0, 0.2527], ["Ge", 0.2472, 0.25, 0.2527], ["Si", 0.0027, 0.5, 0.2527], ["Ge", 0.2472, 0.75, 0.2527], ["Si", 0.5027, 0.0, 0.2527], ["Ge", 0.7472, 0.25, 0.2527], ["Si", 0.5027, 0.5, 0.2527], ["Ge", 0.7472, 0.75, 0.2527], ["Si", 0.1223, 0.375, 0.2106], ["Ge", 0.3778, 0.125, 0.2106], ["Si", 0.1223, 0.875, 0.2106], ["Ge", 0.3778, 0.625, 0.2106], ["Si", 0.6223, 0.375, 0.2106], ["Ge", 0.8778, 0.125, 0.2106], ["Si", 0.6223, 0.875, 0.2106], ["Ge", 0.8778, 0.625, 0.2106], ["Si", 0.0027, 0.25, 0.1684], ["Ge", 0.2472, 0.0, 0.1684], ["Si", 0.0027, 0.75, 0.1684], ["Ge", 0.2472, 0.5, 0.1684], ["Si", 0.5027, 0.25, 0.1684], ["Ge", 0.7472, 0.0, 0.1684], ["Si", 0.5027, 0.75, 0.1684], ["Ge", 0.7472, 0.5, 0.1684], ["Si", 0.1223, 0.125, 0.1263], ["Ge", 0.3778, 0.375, 0.1263], ["Si", 0.1223, 0.625, 0.1263], ["Ge", 0.3778, 0.875, 0.1263], ["Si", 0.6223, 0.125, 0.1263], ["Ge", 0.8778, 0.375, 0.1263], ["Si", 0.6223, 0.625, 0.1263], ["Ge", 0.8778, 0.875, 0.1263], ["Si", 0.0042, 0.0065, 0.0853], ["Ge", 0.248, 0.2439, 0.082], ["Si", 0.0038, 0.5017, 0.0849], ["Ge", 0.2453, 0.7538, 0.0823], ["Si", 0.5055, 0.0002, 0.0843], ["Ge", 0.7432, 0.2477, 0.0832], ["Si", 0.5046, 0.5035, 0.0818], ["Ge", 0.7465, 0.7484, 0.0817], ["Si", 0.1116, 0.3722, 0.0416], ["Ge", 0.4107, 0.1477, 0.0425], ["Si", 0.133, 0.8982, 0.0411], ["Ge", 0.3844, 0.6369, 0.0398], ["Si", 0.6188, 0.3722, 0.0374], ["Ge", 0.9053, 0.155, 0.0454], ["Si", 0.6285, 0.8854, 0.0391], ["Ge", 0.8952, 0.6317, 0.0411], ["Si", 0.0208, 0.2945, 0.9809], ["Ge", 0.3003, 0.0038, 0.9993], ["Si", 0.9816, 0.8021, 0.0036], ["Ge", 0.2524, 0.4927, 0.0042], ["Si", 0.4823, 0.3388, 0.9814], ["Ge", 0.7857, 0.0159, 0.0051], ["Si", 0.4913, 0.7782, 0.9957], ["Ge", 0.7988, 0.4647, 0.0014], ["O", 0.7679, 0.4385, 0.8261], ["Al", 0.0907, 0.3558, 0.5583], ["O", 0.2465, 0.9198, 0.8336], ["O", 0.0121, 0.1316, 0.7296], ["Al", 0.0137, 0.4541, 0.6424], ["Ta", 0.6219, 0.5657, 0.9301], ["Al", 0.8211, 0.0967, 0.5627], ["O", 0.5953, 0.6611, 0.5315], ["O", 0.9125, 0.6447, 0.8011], ["Ta", 0.2245, 0.6551, 0.6852], ["O", 0.8793, 0.3404, 0.9705], ["Ta", 0.0842, 0.9471, 0.826], ["O", 0.7849, 0.0341, 0.6859], ["O", 0.5386, 0.9598, 0.6582], ["O", 0.7493, 0.3853, 0.6997], ["O", 0.6337, 0.6134, 0.4292], ["Al", 0.5076, 0.5275, 0.5232], ["O", 0.182, 0.4898, 0.5619], ["O", 0.0151, 0.8477, 0.8631], ["Ta", 0.2958, 0.5145, 0.6011], ["O", 0.627, 0.6255, 0.8779], ["Ta", 0.0189, 0.2918, 0.7417], ["O", 0.9892, 0.2933, 0.8027], ["O", 0.7803, 0.2601, 0.552], ["O", 0.0676, 0.6734, 0.7132], ["Al", 0.491, 0.739, 0.5665], ["Al", 0.869, 0.4852, 0.7049], ["Ta", 0.0864, 0.027, 0.616], ["O", 0.7583, 0.1057, 0.9594], ["O", 0.876, 0.8902, 0.9867], ["O", 0.3014, 0.809, 0.6837], ["O", 0.4492, 0.7615, 0.8471], ["Ta", 0.8402, 0.0457, 0.7536], ["O", 0.9455, 0.1784, 0.9002], ["Ta", 0.6306, 0.617, 0.7308], ["O", 0.932, 0.4522, 0.4482], ["O", 0.0085, 0.3645, 0.6016], ["O", 0.0006, 0.3346, 0.5164], ["O", 0.6197, 0.1089, 0.4313], ["Al", 0.7468, 0.6741, 0.5141], ["O", 0.705, 0.3734, 0.905], ["O", 0.7674, 0.5587, 0.9567], ["O", 0.4978, 0.2149, 0.9553], ["O", 0.7658, 0.2698, 0.4654], ["Ta", 0.1224, 0.1352, 0.9186], ["O", 0.1164, 0.1005, 0.4384], ["O", 0.9215, 0.4476, 0.7552], ["O", 0.3957, 0.8802, 0.9807], ["Ta", 0.6573, 0.2997, 0.7367], ["Al", 0.9496, 0.1796, 0.8408], ["O", 0.292, 0.5621, 0.7233], ["O", 0.2, 0.2411, 0.5542], ["O", 0.2724, 0.9961, 0.5118], ["O", 0.1982, 0.1432, 0.6333], ["O", 0.8034, 0.0166, 0.5199], ["Ta", 0.5172, 0.6225, 0.8288], ["Al", 0.872, 0.8998, 0.6754], ["O", 0.4767, 0.4957, 0.4727], ["Ta", 0.6499, 0.0885, 0.6538], ["O", 0.7321, 0.5034, 0.5938], ["Ta", 0.7784, 0.2156, 0.9168], ["O", 0.6366, 0.157, 0.8915], ["O", 0.3053, 0.3431, 0.807], ["O", 0.5919, 0.1875, 0.7013], ["O", 0.1172, 0.6076, 0.4332], ["Al", 0.357, 0.8684, 0.8685], ["O", 0.0539, 0.1523, 0.9731], ["O", 0.7587, 0.7739, 0.4696], ["O", 0.3743, 0.1072, 0.5684], ["O", 0.8052, 0.6316, 0.7273], ["O", 0.4254, 0.8436, 0.5323], ["O", 0.0948, 0.3322, 0.9368], ["O", 0.0948, 0.9708, 0.922], ["O", 0.4063, 0.5912, 0.5629], ["O", 0.1876, 0.5411, 0.9571], ["O", 0.6495, 0.5707, 0.6713], ["O", 0.2724, 0.771, 0.4655], ["O", 0.5341, 0.7352, 0.7044], ["O", 0.9672, 0.0919, 0.584], ["O", 0.0616, 0.8408, 0.7793], ["O", 0.1831, 0.9316, 0.5848], ["O", 0.1532, 0.5458, 0.6429], ["Al", 0.2916, 0.2125, 0.5979], ["O", 0.2687, 0.2087, 0.8927], ["O", 0.9908, 0.3789, 0.6891], ["Ta", 0.6414, 0.3061, 0.8487], ["O", 0.3586, 0.632, 0.6431], ["O", 0.341, 0.3622, 0.9896], ["O", 0.4369, 0.9873, 0.8899], ["O", 0.6105, 0.2738, 0.7934], ["O", 0.5712, 0.464, 0.7413], ["O", 0.5517, 0.6999, 0.9578], ["O", 0.4675, 0.2464, 0.8642], ["Al", 0.854, 0.8836, 0.5006], ["O", 0.699, 0.9991, 0.7692], ["Ta", 0.6709, 0.3497, 0.5825], ["O", 0.7969, 0.7868, 0.65], ["O", 0.092, 0.1038, 0.8534], ["Ta", 0.8584, 0.3811, 0.493], ["O", 0.6201, 0.2496, 0.6245], ["O", 0.7969, 0.2218, 0.8502], ["O", 0.1145, 0.5262, 0.7981], ["Ta", 0.458, 0.8033, 0.6553], ["O", 0.5154, 0.4497, 0.8471], ["O", 0.5134, 0.4491, 0.9485], ["Al", 0.3726, 0.3677, 0.853], ["O", 0.2693, 0.7961, 0.9059], ["O", 0.3788, 0.5766, 0.7984], ["O", 0.9576, 0.9218, 0.4611], ["O", 0.3975, 0.8462, 0.6034], ["O", 0.0119, 0.931, 0.6552], ["O", 0.3435, 0.3592, 0.6117], ["O", 0.8479, 0.7673, 0.5378], ["Ta", 0.9597, 0.7288, 0.7546], ["Ta", 0.1316, 0.4825, 0.9059], ["Ta", 0.2522, 0.4709, 0.7762], ["Ta", 0.7378, 0.638, 0.6324], ["O", 0.5812, 0.7229, 0.6138], ["O", 0.6184, 0.6707, 0.7859], ["O", 0.8902, 0.5544, 0.6537], ["O", 0.7283, 0.0553, 0.6055], ["O", 0.1765, 0.3467, 0.7411], ["O", 0.2764, 0.4615, 0.8806], ["O", 0.4586, 0.9438, 0.4532], ["O", 0.2832, 0.0819, 0.9501], ["O", 0.8837, 0.8697, 0.7294], ["O", 0.5481, 0.3916, 0.5479], ["Ta", 0.9281, 0.4699, 0.816], ["O", 0.7758, 0.5168, 0.5101], ["O", 0.0545, 0.7529, 0.9641], ["O", 0.2944, 0.2336, 0.4742], ["O", 0.8069, 0.2166, 0.7496], ["O", 0.9337, 0.0445, 0.8044], ["Al", 0.2828, 0.1513, 0.5187], ["Ta", 0.1065, 0.7965, 0.9122], ["Al", 0.3561, 0.8841, 0.4861], ["O", 0.0018, 0.4343, 0.8673], ["Ta", 0.4218, 0.1407, 0.9096], ["Al", 0.3316, 0.9467, 0.5636], ["O", 0.0761, 0.6385, 0.8922]]}, "structure_after_r2scan": {"lattice_angstrom": [[11.106, 0.0, 0.0], [0.0, 11.106, 0.0], [0.0, 0.0, 32.967]], "sites_fractional": [["Si", 0.0155, 0.9981, 0.4264], ["Ge", 0.2282, 0.2109, 0.4266], ["Si", 0.0226, 0.5173, 0.4128], ["Ge", 0.224, 0.724, 0.4194], ["Si", 0.5184, 0.0097, 0.418], ["Ge", 0.72, 0.2176, 0.4159], ["Si", 0.5198, 0.521, 0.4267], ["Ge", 0.7297, 0.7327, 0.417], ["Si", 0.126, 0.362, 0.3809], ["Ge", 0.3748, 0.1193, 0.3798], ["Si", 0.1167, 0.8709, 0.3798], ["Ge", 0.3793, 0.6191, 0.3818], ["Si", 0.6096, 0.3727, 0.3817], ["Ge", 0.8822, 0.1129, 0.3818], ["Si", 0.6183, 0.8723, 0.3764], ["Ge", 0.8791, 0.6268, 0.3757], ["Si", 0.9997, 0.2448, 0.338], ["Ge", 0.2443, 0.9958, 0.3374], ["Si", 0.0015, 0.7524, 0.3353], ["Ge", 0.2489, 0.4941, 0.3384], ["Si", 0.4956, 0.2486, 0.3373], ["Ge", 0.7489, 0.9978, 0.3368], ["Si", 0.4974, 0.7449, 0.3367], ["Ge", 0.7417, 0.4951, 0.3379], ["Si", 0.1223, 0.125, 0.2948], ["Ge", 0.3778, 0.375, 0.2948], ["Si", 0.1223, 0.625, 0.2948], ["Ge", 0.3778, 0.875, 0.2948], ["Si", 0.6223, 0.125, 0.2948], ["Ge", 0.8778, 0.375, 0.2948], ["Si", 0.6223, 0.625, 0.2948], ["Ge", 0.8778, 0.875, 0.2948], ["Si", 0.0027, 0.0, 0.2527], ["Ge", 0.2472, 0.25, 0.2527], ["Si", 0.0027, 0.5, 0.2527], ["Ge", 0.2472, 0.75, 0.2527], ["Si", 0.5027, 0.0, 0.2527], ["Ge", 0.7472, 0.25, 0.2527], ["Si", 0.5027, 0.5, 0.2527], ["Ge", 0.7472, 0.75, 0.2527], ["Si", 0.1223, 0.375, 0.2106], ["Ge", 0.3778, 0.125, 0.2106], ["Si", 0.1223, 0.875, 0.2106], ["Ge", 0.3778, 0.625, 0.2106], ["Si", 0.6223, 0.375, 0.2106], ["Ge", 0.8778, 0.125, 0.2106], ["Si", 0.6223, 0.875, 0.2106], ["Ge", 0.8778, 0.625, 0.2106], ["Si", 0.0027, 0.25, 0.1684], ["Ge", 0.2472, 0.0, 0.1684], ["Si", 0.0027, 0.75, 0.1684], ["Ge", 0.2472, 0.5, 0.1684], ["Si", 0.5027, 0.25, 0.1684], ["Ge", 0.7472, 0.0, 0.1684], ["Si", 0.5027, 0.75, 0.1684], ["Ge", 0.7472, 0.5, 0.1684], ["Si", 0.1223, 0.125, 0.1263], ["Ge", 0.3778, 0.375, 0.1263], ["Si", 0.1223, 0.625, 0.1263], ["Ge", 0.3778, 0.875, 0.1263], ["Si", 0.6223, 0.125, 0.1263], ["Ge", 0.8778, 0.375, 0.1263], ["Si", 0.6223, 0.625, 0.1263], ["Ge", 0.8778, 0.875, 0.1263], ["Si", 0.0029, 0.0073, 0.0856], ["Ge", 0.2476, 0.2443, 0.0828], ["Si", 0.0041, 0.5014, 0.085], ["Ge", 0.2456, 0.753, 0.0834], ["Si", 0.5041, 0.0011, 0.0848], ["Ge", 0.744, 0.2471, 0.0835], ["Si", 0.5044, 0.5031, 0.0824], ["Ge", 0.748, 0.7471, 0.0819], ["Si", 0.1145, 0.3736, 0.042], ["Ge", 0.4111, 0.1513, 0.0431], ["Si", 0.1325, 0.8968, 0.0426], ["Ge", 0.3841, 0.6364, 0.0406], ["Si", 0.6198, 0.3714, 0.0383], ["Ge", 0.9035, 0.1536, 0.0444], ["Si", 0.6286, 0.8852, 0.0405], ["Ge", 0.8985, 0.6325, 0.0406], ["Si", 0.0161, 0.2863, 0.9851], ["Ge", 0.2993, 0.0028, 0.0037], ["Si", 0.9877, 0.8, 0.0033], ["Ge", 0.256, 0.4913, 0.0055], ["Si", 0.4851, 0.3346, 0.9839], ["Ge", 0.7872, 0.008, 0.0069], ["Si", 0.4886, 0.7812, 0.9995], ["Ge", 0.7975, 0.4656, 0.0027], ["O", 0.7757, 0.4382, 0.8261], ["Al", 0.0825, 0.3536, 0.5592], ["O", 0.2516, 0.9231, 0.831], ["O", 0.012, 0.1331, 0.7315], ["Al", 0.0086, 0.4525, 0.6434], ["Ta", 0.6173, 0.5724, 0.9333], ["Al", 0.8122, 0.0927, 0.5639], ["O", 0.5885, 0.6588, 0.5317], ["O", 0.9229, 0.6488, 0.8028], ["Ta", 0.2221, 0.6541, 0.6865], ["O", 0.8759, 0.3357, 0.9716], ["Ta", 0.089, 0.9482, 0.8242], ["O", 0.7795, 0.0379, 0.6866], ["O", 0.5345, 0.9568, 0.6618], ["O", 0.7372, 0.4334, 0.7196], ["O", 0.6344, 0.6104, 0.4328], ["Al", 0.5007, 0.5257, 0.5228], ["O", 0.1733, 0.4876, 0.5634], ["O", 0.0265, 0.8444, 0.8616], ["Ta", 0.2889, 0.5126, 0.6017], ["O", 0.6204, 0.6268, 0.88], ["Ta", 0.0185, 0.2945, 0.742], ["O", 0.9887, 0.2941, 0.8026], ["O", 0.7696, 0.2514, 0.5547], ["O", 0.0646, 0.6765, 0.7141], ["Al", 0.4863, 0.7363, 0.5673], ["Al", 0.8773, 0.5, 0.7085], ["Ta", 0.079, 0.0265, 0.6172], ["O", 0.7624, 0.0997, 0.9604], ["O", 0.8787, 0.8852, 0.9872], ["O", 0.3039, 0.8057, 0.6864], ["O", 0.4615, 0.7704, 0.8425], ["Ta", 0.8388, 0.0535, 0.7533], ["O", 0.9473, 0.1711, 0.9015], ["Ta", 0.6285, 0.5866, 0.7281], ["O", 0.9341, 0.4562, 0.4472], ["O", 0.0048, 0.3593, 0.6037], ["O", 0.9895, 0.3359, 0.5183], ["O", 0.6184, 0.1056, 0.4337], ["Al", 0.7386, 0.6719, 0.5127], ["O", 0.7076, 0.3693, 0.9059], ["O", 0.7653, 0.5591, 0.9575], ["O", 0.5011, 0.2126, 0.9562], ["O", 0.7645, 0.2695, 0.4658], ["Ta", 0.1199, 0.1293, 0.9204], ["O", 0.1138, 0.0999, 0.4401], ["O", 0.943, 0.4615, 0.7565], ["O", 0.3915, 0.8798, 0.9833], ["Ta", 0.6465, 0.2989, 0.7425], ["Al", 0.9504, 0.1782, 0.8405], ["O", 0.2894, 0.5643, 0.7253], ["O", 0.1913, 0.2377, 0.5555], ["O", 0.2669, 0.9937, 0.5139], ["O", 0.1879, 0.1443, 0.6349], ["O", 0.7957, 0.0076, 0.5224], ["Ta", 0.5243, 0.6231, 0.8285], ["Al", 0.8639, 0.9012, 0.6764], ["O", 0.4714, 0.4939, 0.4724], ["Ta", 0.6428, 0.0896, 0.6552], ["O", 0.7365, 0.4995, 0.5934], ["Ta", 0.7844, 0.2111, 0.9192], ["O", 0.6459, 0.1532, 0.8917], ["O", 0.3195, 0.3368, 0.8065], ["O", 0.5922, 0.1934, 0.7027], ["O", 0.1174, 0.6076, 0.4339], ["Al", 0.3631, 0.8701, 0.8656], ["O", 0.053, 0.1457, 0.9745], ["O", 0.7568, 0.7732, 0.4694], ["O", 0.367, 0.1052, 0.5709], ["O", 0.8086, 0.6437, 0.7276], ["O", 0.4192, 0.8422, 0.5343], ["O", 0.0911, 0.33, 0.9404], ["O", 0.1012, 0.9652, 0.9215], ["O", 0.4004, 0.5894, 0.5638], ["O", 0.1931, 0.5387, 0.9577], ["O", 0.6508, 0.561, 0.6675], ["O", 0.2697, 0.7682, 0.4675], ["O", 0.5343, 0.7136, 0.7027], ["O", 0.9589, 0.0892, 0.5852], ["O", 0.0571, 0.8469, 0.7774], ["O", 0.1777, 0.9292, 0.5874], ["O", 0.1495, 0.5404, 0.645], ["Al", 0.2832, 0.2111, 0.5992], ["O", 0.2617, 0.2025, 0.8942], ["O", 0.9772, 0.3771, 0.6898], ["Ta", 0.6446, 0.3024, 0.8537], ["O", 0.3526, 0.6298, 0.6439], ["O", 0.3434, 0.361, 0.9901], ["O", 0.4356, 0.9895, 0.8902], ["O", 0.6079, 0.2668, 0.7963], ["O", 0.5353, 0.4475, 0.7402], ["O", 0.5492, 0.7049, 0.961], ["O", 0.4698, 0.2521, 0.8708], ["Al", 0.85, 0.8789, 0.5008], ["O", 0.6951, 0.0271, 0.7714], ["Ta", 0.665, 0.3487, 0.5829], ["O", 0.7937, 0.786, 0.6504], ["O", 0.0905, 0.1023, 0.8528], ["Ta", 0.8568, 0.3861, 0.4901], ["O", 0.6164, 0.2525, 0.6265], ["O", 0.8012, 0.2228, 0.851], ["O", 0.1284, 0.5172, 0.8031], ["Ta", 0.4575, 0.799, 0.657], ["O", 0.5245, 0.4482, 0.8466], ["O", 0.5183, 0.4486, 0.9513], ["Al", 0.3818, 0.3711, 0.8528], ["O", 0.2762, 0.7903, 0.9019], ["O", 0.3799, 0.5736, 0.8024], ["O", 0.9557, 0.9241, 0.463], ["O", 0.394, 0.8434, 0.6055], ["O", 0.005, 0.9346, 0.6574], ["O", 0.3362, 0.3577, 0.6128], ["O", 0.8397, 0.7612, 0.5385], ["Ta", 0.9526, 0.7312, 0.7544], ["Ta", 0.1354, 0.4735, 0.9081], ["Ta", 0.26, 0.4657, 0.7774], ["Ta", 0.7383, 0.6376, 0.6304], ["O", 0.5788, 0.7206, 0.6141], ["O", 0.6232, 0.6481, 0.7831], ["O", 0.8896, 0.5561, 0.6551], ["O", 0.7199, 0.0527, 0.6074], ["O", 0.1774, 0.3458, 0.7414], ["O", 0.2802, 0.4516, 0.8823], ["O", 0.4555, 0.9445, 0.4552], ["O", 0.2822, 0.0812, 0.9534], ["O", 0.875, 0.8785, 0.7308], ["O", 0.5411, 0.3918, 0.549], ["Ta", 0.9357, 0.4719, 0.8177], ["O", 0.7681, 0.5148, 0.5095], ["O", 0.0615, 0.7541, 0.9633], ["O", 0.2883, 0.2327, 0.476], ["O", 0.8093, 0.2298, 0.7455], ["O", 0.9305, 0.0461, 0.8043], ["Al", 0.2747, 0.1488, 0.5197], ["Ta", 0.114, 0.7892, 0.9105], ["Al", 0.3521, 0.8833, 0.4873], ["O", 0.0035, 0.4269, 0.8688], ["Ta", 0.4119, 0.138, 0.9132], ["Al", 0.326, 0.9445, 0.5653], ["O", 0.0793, 0.6299, 0.8935]]}, "definitions": "The barrier for holes is the channel's valence edge less the insulator's, and that for electrons is the insulator's conduction edge less the channel's. By our own rule, the glass's valence edge passes over one filled level for every 20 anions, which in oxides usually puts it 0.2 to 0.7 eV under the highest, and with nitrogen can put it further. Its conduction edge passes over up to as many empty levels that are spread over fewer than ten atoms.", "run_times": ["r²SCAN and HSE06 on the channel's crystal in our DFT code (8 atoms): 40 s on 16 vCPUs (AMD EPYC).", "melt, quench and vibrations of the glass with PET-MAD, 6 runs (105 atoms): 1,544 to 1,998 s each on 4 vCPUs (AMD EPYC, Intel Xeon).", "r²SCAN relaxation of the glass in our DFT code, 6 runs (105 atoms): 143 to 488 s each on 16 vCPUs (AMD EPYC).", "levels of the glass in our DFT code, once with HSE06 and twice with dielectric-dependent PBE0, 6 runs (105 atoms): 181 to 343 s each on 16 vCPUs (AMD EPYC).", "melt and quench of the insulator on the channel with PET-MAD, 10 runs (228 atoms): 685 to 3,094 s each on 16 vCPUs (AMD EPYC, Intel Xeon).", "r²SCAN relaxation of the stack in our DFT code, 10 runs (228 atoms): 155 to 822 s each on 16 vCPUs (AMD EPYC, Intel Xeon)."]}